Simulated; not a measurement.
{"formula": "CrTiO4", "space_group": "P2_1/c", "property": "relaxed structure and formation energy", "method": {"name": "r²SCAN+U (U = 1 eV on Cr and 1.4 eV on Ti)", "program": "dft", "known_error": "On oxides and halides with a U in our tests, it missed measured formation enthalpies by 0.03 eV per atom and volumes by 1% on average. Its competing phases and elements may have used one too. Put on one zero, their energies agreed within 0.13 meV per atom in nine of ten, but about one magnetic run in fifty ended in another state."}, "notes": ["A learned potential took the relaxation's first steps, and DFT finished it. No distortion of lower symmetry was looked for, except any that an order of spins or orbitals brings, so the crystal may be unstable against one.", "The hull is built from a list of measured and predicted phases of these elements, in the same method. Most of those were relaxed by a learned potential and then loosely by DFT, which in a few left the potential's cell as it was.", "The energies of the metals with a U, and of O₂, F₂ and Cl₂, each have a shift that is fitted to measured formation enthalpies.", "A label such as O1 counts that element's sites, in the structure's order.", "The formation energy is relative to Cr's fitted energy, Ti's fitted energy and O₂'s fitted energy.", "r²SCAN+U can choose the wrong magnetic order, or give one to a crystal that really has none."], "caution": "Some of these results are doubtful; see the notes after them.", "values": {"formation_energy_eV_per_atom": -2.639, "energy_above_hull_meV_per_atom": 50, "band_gap_eV": 0.0, "states_at_fermi_level_per_eV_per_atom": 0.06, "unenhanced_sommerfeld_coefficient_mJ_per_K2_per_mol_of_atoms": 0.14, "density_g_per_cm3": 4.55, "volume_Å3_per_atom": 9.96, "magnetic_order": "ferromagnetic", "kind_of_order_is_decided_in_this_method": true, "net_moment_μB_per_formula_unit": 2.0, "dimensions_of_bonding": 3, "is_polar": false, "nearest_neighbours_Å": {"Cr–O": 1.89, "Ti–O": 1.94}, "neighbours": {"Cr": "6 O (2 at 1.89, 2 at 1.92 and 2 at 1.94 Å) [CrO₆ octahedron, angles 82 to 98°]", "Ti": "6 O (4 at 1.94 and 2 at 1.98 Å) [TiO₆ octahedron, angles 81 to 99°]", "O1": "2 Cr at 1.89 and 1.94 Å and 1 Ti at 1.98 Å", "O2": "1 Cr at 1.92 Å and 2 Ti at 1.94 Å"}, "shortest_distances_of_other_pairs_Å": {"Cr–Ti": 2.95, "Cr–Cr": 3.5, "Ti–Ti": 3.5}, "lowest_mixture_of_other_formulas": [{"formula": "CrO2", "space_group": "P4_2/mnm", "share_of_atoms": 0.5, "formation_energy_eV_per_atom": -2.077, "structure_is_from": "the Materials Project"}, {"formula": "TiO2", "space_group": "I4_1/amd", "share_of_atoms": 0.5, "formation_energy_eV_per_atom": -3.301, "structure_is_from": "the Materials Project"}], "energy_above_that_mixture_meV_per_atom": 50}, "structure": {"cell": {"a": 5.387, "b": 4.504, "c": 5.369, "beta": 113.5}, "sites": [["Cr", "2a", 0, 0, 0], ["Ti", "2d", 0.5, 0, 0.5], ["O", "4e", 0.1459, 0.2048, 0.3473], ["O", "4e", 0.3452, 0.6932, 0.649]], "relaxed_in": "r²SCAN+U (U = 1 eV on Cr and 1.4 eV on Ti)", "before_relaxation": {"source": "a calculated one from the Alexandria database", "space_group": "P2_1/c", "cell": {"a": 5.461, "b": 4.564, "c": 5.446, "beta": 113.78}, "sites": [["Cr", "2a", 0, 0, 0], ["Ti", "2d", 0.5, 0, 0.5], ["O", "4e", 0.149, 0.2039, 0.3498], ["O", "4e", 0.3468, 0.6956, 0.6522]]}}, "notes_on_the_results": {"notes": ["The states at the Fermi level are averaged over about 0.1 eV. Its bands overlap so little that this average may be what gives it most of them, so they and the Sommerfeld coefficient are only rough.", "Through its 6 O, Cr shares edges with 2 Ti, and corners with 4 Cr (Cr–O–Cr 132°) and 4 Ti. Through its 6 O, Ti shares edges with 2 Cr, and corners with 4 Cr and 4 Ti (Ti–O–Ti 129°).", "The TiO₂ in the mixture lies 8 meV per atom below its usual form, which is in space group P4_2/mnm (COD 9001681).", "Another structure of this formula, one from the Materials Project in space group I-4m2, lies 40 meV per atom above the crystal.", "The relaxed crystal is itself among the listed phases, one from Alexandria.", "Occupations of the d shells' natural orbitals, out of 1 for each spin, with U = 1 eV on Cr and 1.4 eV on Ti: Cr, majority 0.97, 0.92, 0.51, 0.40, 0.38 and minority 0.31, 0.30, 0.17, 0.13, 0.11; Ti, majority 0.31, 0.30, 0.19, 0.17, 0.12 and minority 0.30, 0.28, 0.16, 0.15, 0.12.", "The electrons with a U may settle in several states, and this is the lowest that a search found in this cell.", "It has no gap, as the valence and conduction bands overlap, by at least 0.12 eV.", "The crystal comes out as a metal with its U, which suits insulators: a U favours moments, and an order of charges or orbitals that would open a gap can be missed."]}, "run_times": {"relaxation_and_ground_state": ["The learned potential PET-OMat, first guess at the structure, which DFT may not use (12 atoms): 7 s on 4 vCPUs (Intel Xeon).", "r²SCAN+U single point, 13 runs (12 atoms): from 10 s (216 k-points, light settings) to 16 s (72 k-points, spin-polarised) on 4 vCPUs (AMD EPYC), summing to 2.6 min.", "r²SCAN+U single point, 27 runs (spin-polarised): from 8 s (12 atoms, 216 k-points, light settings) to 3.1 min (48 atoms, 192 k-points) on 16 vCPUs (AMD EPYC), summing to 12 min.", "r²SCAN+U search for the lowest filling of the orbitals, 2 runs (12 atoms, 24 k-points, spin-polarised, light settings): 7 to 17 s each on 4 vCPUs (AMD EPYC).", "r²SCAN+U relaxation, 5 runs (spin-polarised): from 23 s (12 atoms, 320 k-points, 6 steps) to 91 s (48 atoms, 40 k-points, 5 steps) on 16 vCPUs (AMD EPYC), summing to 4.8 min.", "r²SCAN+U single point with band energies, 3 runs (12 atoms, 768 k-points, spin-polarised): from 20 s (bands at 22 k-points) to 36 s (bands at 482 k-points) on 16 vCPUs (AMD EPYC), summing to 77 s.", "Together these used 5.0 vCPU-hours."]}}